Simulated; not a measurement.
{"formula": "Sr3Cu2Ag4", "space_group": "C2/m", "property": "Bader charges", "method": {"name": "r²SCAN, with Bader's analysis of the density", "program": "our DFT code", "known_error": "In our tests on over 100 crystals, our DFT code's and VASP's mean charges of an element differed by 0.01 e in the median, and by about 0.3 e at most, in perchlorates, where our DFT code's match a calculation with all the electrons."}, "notes": ["A Bader charge is not an oxidation state: in a salt it's usually smaller, and in an alloy it also counts how the atoms share the space.", "Our own script averages the atoms' charges, and gives any maximum of the density on a bond between two like atoms of a non-metal or metalloid to those atoms.", "Electrons between the atoms, as in an electride, count as an atom's unless the density has a maximum there."], "values": {"mean_charges_e": {"Sr": 1.38, "Cu": -0.54, "Ag": -0.77}, "mean_basin_volumes_Å3": {"Sr": 20.3, "Cu": 23.7, "Ag": 29.5}}, "structure": {"cell": {"a": 11.509, "b": 4.565, "c": 8.985, "beta": 106.36}, "sites": [["Sr", "2a", 0, 0, 0], ["Sr", "4i", 0.3321, 0, 0.3371], ["Cu", "4i", 0.3921, 0, 0.7212], ["Ag", "4i", 0.0558, 0, 0.3811], ["Ag", "4i", 0.2816, 0, 0.9345]], "relaxed_in": "r²SCAN", "starting_structure": "a calculated one from the Alexandria database"}, "ground_state": {"method": "r²SCAN", "program": "our DFT code", "energy_above_hull_meV_per_atom": 46, "magnetic_order": "none"}, "run_times": {"this_property": ["Our DFT code, r²SCAN single point with Bader charges (9 atoms, 480 k-points): 22 s on 16 vCPUs (AMD EPYC)."]}}